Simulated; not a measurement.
{"formula": "Mn3SnO8", "space_group": "P2", "property": "orbital make-up of the electronic states", "method": {"name": "r²SCAN+U (U = 1.7 eV on Mn), with Löwdin's projections of the states", "program": "our DFT code", "known_error": "In our tests on eleven compounds of Cr to Ni, VASP's U, which acts on other orbitals than our DFT code's, gave the d states 1 to 9 points more of the valence edge, in one made the lowest empty state another band's, and moved the d states' centre up by up to 0.4 eV and the anion's p down by up to 0.6 in the five where those were compared, while another choice of orbitals often changes a share by 10 to 60% of itself."}, "notes": ["Our DFT code projects the states on free atoms' orbitals, made orthogonal by Löwdin's method, and our own script averages over energy, so counts and shares are approximate.", "A shell's centre is the mean energy of the middle 80% of its filled states, over all its element's atoms, and its marks are the means around their 10% and 90% points. Its count includes its share of the bonds, so a formally empty shell has one too.", "What a shell has below the lowest energy that is counted, as in the 2s bands of N, O and F, is left out, so its count can be short.", "Energies are from the valence-band top, and states are counted down to −12 eV, or −17 for Sn 5s. A shell may have gaps between its marks, so its centre is a mean and needn't be a level. Weight in a distant band can pull a mark far out, and the centre too.", "The U lowers the filled states of the shell that it acts on and raises the empty ones, so these figures depend on its size.", "The shares of the highest filled and the lowest empty state are means over any states that are degenerate with them. Those within 0.3 eV can differ, since a flatter band nearby can outweigh that state.", "The rest of the states lies in shells that aren't named, such as most elements' outer s, or in no orbital, as between the atoms. Most metals' empty p shells aren't projected on, so their neighbours' counts and shares take in part of that weight.", "These states are calculated without spin–orbit coupling, which would split Sn 5p.", "The remaining notes are on the crystal's structure and ground state.", "In our tests on oxides, the gap in r²SCAN with a U missed measured ones by 0.5 eV on average, and was about as often too wide as too narrow.", "r²SCAN+U can choose the wrong magnetic order, or give one to a crystal that really has none."], "structure": {"cell": {"a": 4.418, "b": 5.418, "c": 4.922, "beta": 91.23}, "sites": [["Mn", "1a", 0, 0, 0], ["Mn", "1b", 0, 0.7101, 0.5], ["Mn", "1c", 0.5, 0.5132, 0], ["Sn", "1d", 0.5, 0.1996, 0.5], ["O", "2e", 0.2144, 0.9637, 0.6804], ["O", "2e", 0.2388, 0.7527, 0.1767], ["O", "2e", 0.2601, 0.2527, 0.1504], ["O", "2e", 0.2636, 0.487, 0.6776]], "relaxed_in": "r²SCAN+U (U = 1.7 eV on Mn)", "starting_structure": "a calculated one from the Alexandria database"}, "values": {"filled_shells": {"Mn 3d": {"electrons_per_atom": 4.8, "centre_eV": -4.03, "lower_mark_eV": -6.0, "upper_mark_eV": -1.4}, "Sn 5s": {"electrons_per_atom": 0.6, "centre_eV": -6.77, "lower_mark_eV": -7.6, "upper_mark_eV": -3.5}, "Sn 5p": {"electrons_per_atom": 0.8, "centre_eV": -4.49, "lower_mark_eV": -6.3, "upper_mark_eV": -2.0}, "O 2p": {"electrons_per_atom": 4.9, "centre_eV": -2.93, "lower_mark_eV": -5.8, "upper_mark_eV": -0.5}}, "shares_within_0.3_eV_of_the_valence_band_top_percent": {"O 2p": 88, "Mn 3d": 10, "the rest": 1}, "shares_within_0.3_eV_of_the_conduction_band_bottom_percent": {"Mn 3d": 62, "O 2p": 28, "Sn 5s": 1, "the rest": 9}, "shares_of_the_highest_filled_state_percent": {"O 2p": 86, "Mn 3d": 13, "the rest": 1}, "shares_of_the_lowest_empty_state_percent": {"Mn 3d": 63, "O 2p": 27, "Sn 5s": 1, "the rest": 9}}, "ground_state": {"method": "r²SCAN+U", "program": "our DFT code", "energy_above_hull_meV_per_atom": 59, "magnetic_order": "antiferromagnetic"}, "run_times": {"this_property": ["Our DFT code, r²SCAN+U single point with density of states (24 atoms, 5×5×5 k-mesh, 10×10×10 k-mesh for the density of states, spin-polarised): 3.5 min on 16 vCPUs (AMD EPYC)."]}}